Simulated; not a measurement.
{"formula": "CaCuP", "space_group": "P6_3/mmc", "property": "Seebeck coefficient against doping and temperature", "of": {"carriers": "electrons"}, "method": {"name": "Boltzmann equation at a constant relaxation time, on HSE06's bands with spin–orbit coupling, as our own script fitted them to its levels and r²SCAN's", "program": "The DFT code and BoltzTraP2 26.3.1", "known_error": "In our tests on five undoped semimetals at 300 K, it had the wrong sign in two, and missed the measured coefficients by 8 to 79 μV/K, while it gave another, Fe₂VAl, a false gap of about 1 eV. In later tests with the DFT code on ScAs and WSi₂, whose bands overlap by over 1 eV, it had the right signs, and missed their small coefficients by up to 7 μV/K. In our tests on 16 doped crystals with gaps under 1 eV in r²SCAN, it missed 66 measured coefficients by 20 μV/K in the median, and nine in ten by under 70."}, "notes": ["BoltzTraP2 interpolated the bands from 197 k-points that symmetry leaves distinct, and misses further points near the edges by about 3 meV.", "The undoped values hang on the gap, and the coefficient above all on the assumption that electrons and holes have the same relaxation time. At 300 K they hold only for a perfect crystal, since a real one's defects can outnumber so few carriers.", "Each mass is that of one parabolic band with as many electrons and the same conductivity or Seebeck coefficient. Those are of the electrons alone, and count the undoped crystal's own among them.", "The values without an axis are for grains of all orientations side by side.", "While one sign of carrier conducts, the coefficient depends on how the relaxation time changes with energy, and not on its length. The second set of values has scattering in proportion to the density of states, which in doped crystals missed measurements by more, nearly always falling short, and sometimes had the wrong sign.", "Doping only moves the Fermi level in the static crystal's bands, which is crude at 10²¹ per cm³. Phonon drag and polarons are left out, and whether the crystal can be so doped or so heated isn't calculated."], "caution": "Some of these results are doubtful; see the notes after them.", "values": {"net_doping_per_cm3": [1e+18, 1e+19, 1e+20, 1e+21], "seebeck_coefficient_microvolt_per_K": {"300 K": [-618, -421, -231, -78], "600 K": [48, -441, -318, -140], "900 K": [111, -16, -339, -184]}, "seebeck_coefficient_with_scattering_by_density_of_states_microvolt_per_K": {"300 K": [-546, -358, -177, -48], "600 K": [368, 73, -251, -94], "900 K": [256, 269, -25, -130]}, "seebeck_coefficient_by_axis_microvolt_per_K": {"a": {"300 K": [-617, -420, -230, -80], "600 K": [133, -414, -316, -138], "900 K": [166, 59, -324, -181]}, "c": {"300 K": [-618, -421, -232, -75], "600 K": [-320, -495, -320, -144], "900 K": [-192, -314, -367, -190]}}, "conductivity_over_relaxation_time_1e18_per_ohm_m_s": {"300 K": [0.038, 0.38, 3.8, 36], "600 K": [0.2, 0.39, 3.6, 34], "900 K": [1.5, 1.3, 3.5, 32]}, "conductivity_over_relaxation_time_by_axis_1e18_per_ohm_m_s": {"a": {"300 K": [0.037, 0.37, 3.7, 35], "600 K": [0.24, 0.39, 3.5, 33], "900 K": [1.9, 1.6, 3.4, 31]}, "c": {"300 K": [0.04, 0.4, 4.0, 37], "600 K": [0.11, 0.39, 3.8, 36], "900 K": [0.68, 0.79, 3.6, 34]}}, "undoped_seebeck_coefficient_microvolt_per_K": {"300 K": 348, "600 K": 177, "900 K": 123}, "undoped_seebeck_coefficient_with_scattering_by_density_of_states_microvolt_per_K": {"300 K": 669, "600 K": 357, "900 K": 254}, "undoped_seebeck_coefficient_by_axis_microvolt_per_K": {"a": {"300 K": 447, "600 K": 240, "900 K": 175}, "c": {"300 K": -195, "600 K": -176, "900 K": -176}}, "undoped_conductivity_over_relaxation_time_1e18_per_ohm_m_s": {"300 K": 0.0015, "600 K": 0.22, "900 K": 1.5}, "undoped_conductivity_over_relaxation_time_by_axis_1e18_per_ohm_m_s": {"a": {"300 K": 0.0019, "600 K": 0.28, "900 K": 1.9}, "c": {"300 K": 0.00069, "600 K": 0.1, "900 K": 0.67}}, "undoped_carriers_of_each_sign_per_cm3": {"300 K": 9100000000000000.0, "600 K": 1.5e+18, "900 K": 1e+19}, "fermi_level_above_the_conduction_band_bottom_eV": {"300 K": [-0.12, -0.06, 0.01, 0.13], "600 K": [-0.26, -0.17, -0.05, 0.11], "900 K": [-0.31, -0.28, -0.13, 0.08]}, "conductivity_mass_in_electron_masses": {"300 K": [0.74, 0.74, 0.75, 0.79], "600 K": [0.78, 0.78, 0.79, 0.83], "900 K": [0.84, 0.84, 0.84, 0.88]}, "seebeck_mass_in_electron_masses": {"300 K": [2.6, 2.6, 2.7, 2.7], "600 K": [2.7, 2.7, 2.7, 2.8], "900 K": [2.8, 2.8, 2.8, 2.8]}, "highest_power_factor_over_relaxation_time_1e10_W_per_m_K2_s": {"300 K": 25, "600 K": 67, "900 K": 110}, "doping_at_that_power_factor_per_cm3": {"300 K": 4e+20, "600 K": 1e+21, "900 K": 1e+21}, "seebeck_coefficient_at_that_power_factor_microvolt_per_K": {"300 K": -133, "600 K": -140, "900 K": -184}, "gap_of_these_bands_eV": 0.4}, "structure": {"cell": {"a": 4.01, "c": 7.895}, "sites": [["Ca", "2a", 0, 0, 0], ["Cu", "2c", "1/3", "2/3", 0.25], ["P", "2d", "1/3", "2/3", 0.75]], "relaxed_in": "r²SCAN", "starting_structure": "a calculated one from the Materials Project"}, "ground_state": {"method": "r²SCAN", "program": "dft", "energy_above_hull_meV_per_atom": 0, "magnetic_order": "none"}, "notes_on_the_results": {"notes": ["The bands are r²SCAN's, corrected by a fit to HSE06's own levels at 42 k-points. Near the edges the fit misses a point that is left out of it by about 1 meV, on average.", "The bands have a gap of 0.40 eV, against an overlap of 0.06 eV in r²SCAN with spin–orbit coupling.", "Within 0.3 eV of their bottom, the conduction bands have minima at a point near k = (0.5, 0, 0.29) (6 valleys). Here k is in the reciprocal axes of the conventional cell. Valleys with a barrier of under 15 meV between them count as one.", "If the real crystal has a gap, even HSE06 may leave it too narrow or closed, since the structure was relaxed without one, which can move the bonds that set it.", "The undoped crystal's own electrons and holes change the coefficient by 10 μV/K or more up to 10¹⁹ per cm³ at 600 K and up to 10²⁰ at 900 K, and the second set's often at heavier doping and lower temperature too. Those values, of which some even have their sign reversed, hang on the gap, and on giving electrons and holes the same relaxation time.", "The highest power factor is sought among the dopings of 10¹⁷ to 10²¹ per cm³ that give the coefficient the carriers' own sign, and leave the Fermi level within 0.5 eV of the gap. At 600 and 900 K it is still rising at one of those limits.", "The remaining notes are on the crystal's structure and ground state.", "The ground state's bands, in r²SCAN, touch or overlap only slightly, and that functional can close a real gap."]}, "run_times": {"this_property": ["r²SCAN+SOC single point with band energies, 5 runs (6 atoms, 600 k-points): from 8 s (bands at 9 k-points) to 14 s (bands at 104 k-points) on 16 vCPUs (AMD EPYC), summing to 55 s.", "Gaussian-process model of a hybrid's correction to the bands, 3 runs: 1 s each on 4 vCPUs (AMD EPYC), summing to 3 s.", "HSE06+SOC single point with band energies, 2 runs (6 atoms, 75 k-points, light settings): 64 s (bands at 18 k-points) and 75 s (bands at 14 k-points) on 16 vCPUs (AMD EPYC).", "BoltzTraP2, band interpolation and Boltzmann transport (6 atoms, 6 bands, 197 irreducible k-points): 16 s on 4 vCPUs (Intel Xeon).", "BoltzTraP2, band interpolation and search for valleys (6 atoms, 6 bands, 197 irreducible k-points): 15 s on 4 vCPUs (AMD EPYC).", "Together these used 54 vCPU-minutes."]}}